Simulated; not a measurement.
{"formula": "BaSrSb", "space_group": "P4/nmm", "property": "magnetic moments under pressure", "method": {"name": "r²SCAN+rVV10, from cells of slightly less and more volume with the shape and atoms relaxed, at 0 K", "program": "dft", "known_error": "In our tests of r²SCAN on three strongly magnetic metals, the net moment's fall with pressure was within 12% of the measured one in two of them, but three times too small in YFe₂, and in 29 crystals whose d ln m/d ln V was 1 or more, another meta-GGA found no magnetic order in half, and typically differed by a factor of two in the rest."}, "notes": ["The values leave out spin–orbit coupling."], "caution": "The crystal's structure or ground state is in some doubt; see the notes after the results.", "values": {"log_moment_slope_with_log_volume": 0.08, "hydrostatic_bulk_modulus_GPa": 28.7}, "structure": {"origin_choice": 2, "cell": {"a": 5.062, "c": 9.386}, "sites": [["Ba", "2c", 0.25, 0.25, 0.356], ["Sr", "2a", 0.75, 0.25, 0], ["Sb", "2c", 0.25, 0.25, 0.7424]], "relaxed_in": "r²SCAN+rVV10", "starting_structure": "a calculated one from the Alexandria database"}, "ground_state": {"method": "r²SCAN+rVV10", "program": "dft", "energy_above_hull_meV_per_atom": 51, "magnetic_order": "antiferromagnetic", "kind_of_order_is_decided_in_this_method": false}, "notes_on_the_results": {"notes": ["With 2% less and more volume (steps of 0.02 in ln V), and the shape and atoms relaxed, in the same magnetic order, the pressure changes by +0.60 and −0.55 GPa, which is a bulk modulus of 28.7 GPa. Each 1% of volume changes a by 0.36% and c by 0.28%.", "The integral of the spin density's size, which is 0.31 μB per atom, changes by −0.19% when squeezed and by +0.14% when stretched, so d ln m/d ln V is 0.08.", "The remaining notes are on the crystal's structure and ground state.", "The crystal lies 51 meV per atom above another structure of this formula, one from our own calculations in space group I4/mmm.", "The magnetic order is undecided, since the lowest states are too close to rank with confidence. DFT often gives a metal weak moments that the real one lacks, so this one's may not be real.", "The ground state's bands, in r²SCAN+rVV10, touch or overlap only slightly, and that functional can close a real gap."]}, "run_times": {"this_property": ["r²SCAN+rVV10 relaxation in a fixed cell, 5 runs (12 atoms, 196 k-points, spin-polarised): from 17 s (2 steps) to 44 s (4 steps) on 16 vCPUs (Intel Xeon), summing to 2.3 min."]}}